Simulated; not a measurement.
{"formula": "AgCuGa2Te2Se2", "space_group": "C2", "property": "point defect", "of": {"defect": "Si on Ga's site", "site": ["Ga", "2a", 0, 0.5096, 0]}, "method": {"name": "r²SCAN+rVV10 supercell at one k-point, searched from several starting structures in PBEsol, corrected for its size, and set against HSE06's band edges", "program": "VASP 6.6.1, with our DFT code for the band edges and the permittivity, and pydefect 0.10.1 for the correction", "known_error": "Twenty donors' levels were 0.15 eV from measured ones on average, but the seven deeper than 0.1 eV were 0.4 off and the worst 1.4; formation energies were 0.5 eV off for Schottky and Frenkel pairs, nearly all in halides, and a like calculation of neutral oxygen vacancies was 0.8 eV off."}, "notes": ["Charges from +1 to −1 were calculated, in a supercell of 48 atoms whose images lie 11.1 Å apart. There, at one mean-value k-point, away from Γ, VASP relaxed 13 defect structures with PBEsol, and then, with r²SCAN+rVV10, the best at each charge that the defect held. A relaxation stops, often at its first step in the second functional, once it is predicted to gain under 4 meV more in the first or 8 meV in the second, and that gain is counted. One that runs out of steps may have up to 50 meV left. The size correction (after Kumagai and Oba) uses a static permittivity of 12.0 to 12.6 by axis. Of two sites it is on the one that is lowest at a charge of +1, by 0.12 eV in PBEsol. Its other charges were started only there, and on another site its levels may differ.", "Only the nearest neighbours are listed, so longer bonds may be left out.", "The remaining notes are on the crystal's structure and ground state.", "r²SCAN+rVV10 puts Cu's and Ag's filled d levels too high, so such a compound's gap is typically 0.6 to 1.1 eV too narrow, and can close.", "With spin–orbit coupling a gap in r²SCAN+rVV10 is usually too narrow, so it needn't be nearer the real one than the gap without."], "caution": "Some of these results are doubtful; see the notes after them.", "values": {"host_band_gap_eV": 1.19, "stable_charges": [1, 0], "transition_levels": [{"charges": "+1/0", "above_valence_band_eV": 1.18, "below_conduction_band_eV": 0.01, "kind": "shallow donor"}], "formation_energy_with_fermi_level_at_valence_band_top_eV": {"+1": -0.02, "0": 1.16, "-1": 2.64}, "formation_energy_with_fermi_level_in_mid_gap_eV": 0.57, "growth_for_these_energies": {"favours_the_defect": "most", "chemical_potentials_from_elements_at_0_K_eV": {"Si": -0.1, "Ga": -0.75}, "in_equilibrium_with": ["the phases into which the crystal would decompose, in its place", "solid AgGaTe₂ from the Materials Project", "solid CuGaSe₂ from the Materials Project", "solid Ag₂Te from the Materials Project", "solid Cu₄Si from our own calculations", "solid SiSe₂ (structure by analogy)", "solid CuGaTe₂ from the Materials Project"]}}, "structure": {"cell": {"a": 8.38, "b": 11.56, "c": 5.911, "beta": 134.21}, "sites": [["Ag", "2a", 0, 0, 0], ["Cu", "2b", 0, 0.7792, 0.5], ["Ga", "2a", 0, 0.5096, 0], ["Ga", "2b", 0, 0.2717, 0.5], ["Te", "4c", 0.2378, 0.6477, 0.9853], ["Se", "4c", 0.2315, 0.3855, 0.466]], "relaxed_in": "r²SCAN+rVV10", "starting_structure": "a calculated one from the Materials Project"}, "ground_state": {"method": "r²SCAN+rVV10", "program": "our DFT code", "energy_above_hull_meV_per_atom": 34, "magnetic_order": "none"}, "notes_on_the_results": {"notes": ["Aligned by the mean electrostatic potential, HSE06's valence-band top lies 0.37 eV below r²SCAN+rVV10's, and its conduction-band bottom 0.23 eV above r²SCAN+rVV10's, whose gap is 0.59 eV with the supercell's settings. These values leave out spin–orbit coupling, which narrows the ground state's gap by 0.12 eV. Unless it is said below, a deep level stays put while those edges move, so its depth changes by that edge's shift.", "The level (+1/0) is shallow: no deeper state of its electron was found by a search that began in PBEsol, and a hydrogen-like model with a calculated band mass of 0.11 free-electron masses binds it by under 0.01 eV. No negative state was found to be stable in the gap (though the crossing (+1/−1) lies only 0.14 eV inside the conduction band).", "At a charge of +1, it has 2 Se at 2.33 Å and 2 Te at 2.54 Å, where Ga had 2 Se at 2.44 Å and 2 Te at 2.60 Å.", "At a charge of −1 it or the atoms near it can rearrange, but the best such structure that was found misses being stable by 0.29 eV where it comes nearest: it has 2 Se at 2.43 to 2.49 Å, 1 Cu at 2.52 Å, 1 Te at 2.72 Å and 1 Ag at 2.83 Å, where Ga had 2 Se at 2.44 Å and 2 Te at 2.60 Å (of which 1 Te is now 4.03 Å away), and lies 1.7 Å off the site.", "These energies put the crystal 34 meV per atom above its competing phases of other formulas, so it is taken as level with them, which narrows the chemical potentials' range or fixes them.", "With the Fermi level less than 0.02 eV above the valence-band top its energy is below zero, so it would form until it had pushed the Fermi level back."]}, "run_times": {"this_property": ["Our DFT code, r²SCAN single point, 2 runs (8 atoms): 11 s (48 k-points) and 45 s (200 k-points) on 4 vCPUs (Intel Xeon).", "Our DFT code, r²SCAN single point with band energies, 3 runs (8 atoms): from 13 s (112 k-points, bands at 4 k-points) to 39 s (120 k-points, bands at 180 k-points) on 4 vCPUs, summing to 75 s.", "Our DFT code, HSE06 single point with band energies (8 atoms, 75 k-points, bands at 2 k-points): 1.9 min on 16 vCPUs (Intel Xeon 6975P-C).", "Our DFT code, r²SCAN DFPT Γ-point phonons, permittivity and Born charges with their ground state (8 atoms, 200 k-points, further k-points of its own for the field's response): 2.9 min on 16 vCPUs (AMD EPYC).", "pydefect, finite-size charge corrections, 12 runs: 1 to 2 s each on 4 vCPUs (AMD EPYC), summing to 16 s.", "Its runs, timed or not, include those on the perfect crystal, and any on an element, but not those behind its hull of competing phases."]}}